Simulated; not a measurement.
{"formula": "La3PN", "space_group": "P2_1/m", "property": "electric field gradients and quadrupole couplings", "method": {"name": "r²SCAN+rVV10", "program": "dft", "known_error": "In our tests on 74 crystals, none a known magnet or with a U, 83 quadrupole couplings lay typically 10% from the measured ones, but small ones can be far off, and in four salts with nearly degenerate d orbitals Fe's Mössbauer splittings were mostly 1.6 to 3 times too large."}, "notes": ["The gradients are for atoms at rest. Vzz is the tensor's principal value of largest size. A coupling is the size of eQVzz/h, for the isotope's tabulated quadrupole moment Q (Stone, IAEA, INDC(NDS)-0833, 2021). A site's number counts its element's sites in the structure's order.", "At La1, La2, La3 and P, a coarser mesh of k-points may change the gradient by up to a quarter, or by 0.04 × 10²¹ V/m² where it is small.", "The gradients are those of the magnetic state, whose order, uneven filling of the orbitals or slight distortion can give a site a gradient or an asymmetry that the structure's symmetry forbids. Where it makes a site's atoms differ, the largest is given. An NQR line leaves out the hyperfine field of that order, which would split it."], "caution": "Some of these results are doubtful; see the notes after them.", "values": {"sites": {"La1": {"Vzz_1e21_V_per_m2": 17.9, "asymmetry": 0.58, "isotope": "139La", "quadrupole_coupling_size_MHz": 89.1, "highest_NQR_line_MHz": 18.4}, "La2": {"Vzz_1e21_V_per_m2": -30.7, "asymmetry": 0.57, "isotope": "139La", "quadrupole_coupling_size_MHz": 153, "highest_NQR_line_MHz": 31.6}, "La3": {"Vzz_1e21_V_per_m2": -5.45, "asymmetry": 0.86, "isotope": "139La", "quadrupole_coupling_size_MHz": 27.2, "highest_NQR_line_MHz": 5.36}, "P": {"Vzz_1e21_V_per_m2": -1.16, "asymmetry": 0.31}, "N": {"Vzz_1e21_V_per_m2": -1.83, "asymmetry": 0.92, "Vzz_axis": "towards a neighbouring La", "isotope": "14N", "quadrupole_coupling_size_MHz": 0.903, "highest_NQR_line_MHz": 0.886}}}, "structure": {"cell": {"a": 6.816, "b": 4.091, "c": 10.839, "beta": 97.74}, "sites": [["La", "2e", 0.1616, 0.25, 0.1086], ["La", "2e", 0.2817, 0.25, 0.7682], ["La", "2e", 0.7644, 0.25, 0.5588], ["P", "2e", 0.4703, 0.25, 0.3354], ["N", "2e", 0.0206, 0.25, 0.8833]], "relaxed_in": "r²SCAN+rVV10", "starting_structure": "a calculated one from the Alexandria database"}, "ground_state": {"method": "r²SCAN+rVV10", "program": "dft", "energy_above_hull_meV_per_atom": 102, "magnetic_order": "antiferromagnetic"}, "notes_on_the_results": {"notes": ["By Löwdin's projections, N's p orbital along the axis of Vzz holds 1.39 electrons, and the two across it 1.35 each on average. These counts move charge from anions to cations, so they compare only between sites with like neighbours, and to about 0.03 electron. In our tests an imbalance of under 0.2 electron followed the gradient poorly.", "Where the asymmetry is near 1, Vzz's sign and axis say little.", "The remaining notes are on the crystal's structure and ground state.", "Each spin is spread over several atoms or lies between them. The spin density's absolute value adds up to 1.05 μB per formula unit, and the moments within atomic spheres, without their signs, to 0.14. The state that counts as parallel spins has a net moment of 0.06 μB per formula unit, though part of that state's own spin density is opposed, so that its absolute value adds up to 1.10. DFT often gives a metal weak moments that the real one lacks, so this one's may not be real.", "In its magnetic order, a distortion strains the crystal by up to 0.7% and shifts atoms by up to 0.05 Å, which is averaged out in the structure that is given."]}, "run_times": {"this_property": ["r²SCAN+rVV10 single point with electric field gradients, 2 runs (20 atoms, spin-polarised): 4.2 min (168 k-points) and 8.4 min (320 k-points) on 16 vCPUs (Intel Xeon).", "r²SCAN+rVV10 single point (20 atoms, 144 k-points, spin-polarised): 8.6 min on 16 vCPUs (Intel Xeon).", "Together these used 5.6 vCPU-hours."]}}